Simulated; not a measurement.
{"formula": "Zr3Al5", "space_group": "I4/mmm", "property": "electric field gradients and quadrupole couplings", "method": {"name": "r²SCAN", "program": "dft", "known_error": "In our tests on 74 crystals, 83 quadrupole couplings of various elements lay typically 10% from the measured ones, and within 25% four times in five, though small ones can be far off."}, "notes": ["The gradients are for atoms at rest. Vzz is the tensor's principal value of largest size. A coupling is the size of eQVzz/h, for the isotope's tabulated quadrupole moment Q (Stone, IAEA, INDC(NDS)-0833, 2021). A site's number counts its element's sites in the structure's order."], "caution": "Some of these results are doubtful; see the notes after them.", "structure": {"cell": {"a": 4.132, "c": 17.085}, "sites": [["Zr", "2a", 0, 0, 0], ["Zr", "4e", 0, 0, 0.2412], ["Al", "2b", 0, 0, 0.5], ["Al", "8g", 0, 0.5, 0.1233]], "relaxed_in": "r²SCAN", "starting_structure": "a calculated one from the Alexandria database"}, "values": {"sites": {"Zr1": {"Vzz_1e21_V_per_m2": -2.18, "asymmetry": 0.0, "isotope": "91Zr", "quadrupole_coupling_size_MHz": 9.3, "highest_NQR_line_MHz": 2.79}, "Zr2": {"Vzz_1e21_V_per_m2": 1.09, "asymmetry": 0.0, "isotope": "91Zr", "quadrupole_coupling_size_MHz": 4.63, "highest_NQR_line_MHz": 1.39}, "Al1": {"Vzz_1e21_V_per_m2": 2.75, "asymmetry": 0.0, "Vzz_axis": "along c", "isotope": "27Al", "quadrupole_coupling_size_MHz": 9.76, "highest_NQR_line_MHz": 2.93}, "Al2": {"Vzz_1e21_V_per_m2": 2.01, "asymmetry": 0.76, "Vzz_axis": "at right angles to c", "isotope": "27Al", "quadrupole_coupling_size_MHz": 7.12, "highest_NQR_line_MHz": 1.96}}}, "ground_state": {"method": "r²SCAN", "program": "dft", "energy_above_hull_meV_per_atom": 89, "magnetic_order": "none"}, "notes_on_the_results": {"notes": ["By Löwdin's projections, Al1's p orbital along the axis of Vzz holds 0.59 electrons, and the two across it 0.76 each on average; Al2's p orbital along the axis of Vzz holds 0.67 electrons, and the two across it 0.80 each on average. These counts move charge from anions to cations, so they compare only between sites with like neighbours, and to about 0.03 electron. In our tests an imbalance of under 0.2 electron followed the gradient poorly.", "At Zr1 and Zr2, a coarser mesh of k-points may change the gradient by up to a quarter, or by 0.04 × 10²¹ V/m² where it is small.", "The remaining notes are on the crystal's structure and ground state.", "Another structure of this formula, one built by analogy with a form of Zr₃Ga₅, in space group Cmcm, lies 58 meV per atom below the crystal."]}, "run_times": {"this_property": ["r²SCAN single point with electric field gradients (8 atoms, 2,700 k-points): 9 s on 16 vCPUs (Intel Xeon).", "r²SCAN single point with electric field gradients (8 atoms, 1,600 k-points): 18 s on 4 vCPUs (Intel Xeon).", "r²SCAN single point (8 atoms, 576 k-points): 18 s on 4 vCPUs (Intel Xeon).", "Together these used 4.8 vCPU-minutes."]}}